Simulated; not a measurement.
{"formula": "CdZnTeSe", "space_group": "Cc", "property": "large polarons", "method": {"name": "r²SCAN+rVV10, by Fröhlich's model and Feynman's solution of it, from the band masses, the Born charges and the vibrations at Γ, with the response to a field in r²SCAN", "program": "dft", "known_error": "In our tests on six simple semiconductors and halides, the electrons' coupling lay within 20% of the value that follows from measurements in five (listed by Devreese, arXiv:cond-mat/0004497) and was half of it in CuCl (whose measured phonon we took from memory), and holes, edges of d or f bands and compounds of Pb, Bi or Po weren't tested."}, "notes": ["Spin–orbit coupling is left out. Where an edge is made of the levels of Te or Se, other than s levels, it can change that carrier's mass severalfold, and the other values change with the mass.", "Masses are in electron masses, at the polar phonons' energy from each band edge, and α is the Fröhlich coupling. The model leaves out short-range forces, which can trap a carrier whatever its α.", "The remaining notes are on the crystal's structure and ground state.", "The gap in r²SCAN+rVV10 is typically 20 to 30% too narrow, by our tests.", "With spin–orbit coupling a gap in r²SCAN+rVV10 is usually too narrow, so it needn't be nearer the real one than the gap without."], "caution": "Some of these results are doubtful; see the notes after them.", "structure": {"cell": {"a": 8.637, "b": 8.634, "c": 7.363, "beta": 125.16}, "sites": [["Cd", "4a", 0, 0.1352, 0], ["Zn", "4a", 0.023, 0.3875, 0.4997], ["Te", "4a", 0.1517, 0.1377, 0.7501], ["Se", "4a", 0.1255, 0.3885, 0.2497]], "relaxed_in": "r²SCAN+rVV10", "starting_structure": "a calculated one from the Open Quantum Materials Database"}, "values": {"electron_frohlich_coupling": 0.319, "electron_polaron_binding_meV": 7.9, "electron_polaron_mass_m_e": 0.11, "hole_frohlich_coupling": 0.647, "hole_polaron_binding_meV": 16, "hole_polaron_mass_m_e": 0.41, "mean_longitudinal_polar_phonon_meV": 25}, "ground_state": {"method": "r²SCAN+rVV10", "program": "dft", "energy_above_hull_meV_per_atom": 35, "magnetic_order": "none"}, "notes_on_the_results": {"notes": ["ε∞ is 7.17 and ε₀ is 10.3, and 1/ε∞ − 1/ε₀, as a mean over directions, is 0.0424. The longitudinal polar modes that screen most lie between 19 and 28 meV.", "Electrons, at Γ: the conductivity mass is 0.10, and α uses ⟨√m⟩² = 0.10. Summed over the polar modes, α is 0.32, and with a mean phonon of 25 meV the length √(ħ/2mω) is 38.8 Å. The polaron is bound by 7.9 meV, and its mass is 0.11.", "Holes, at Γ: the conductivity mass is 0.34, and α uses ⟨√m⟩² = 0.41. Summed over the polar modes, α is 0.65, and with a mean phonon of 25 meV the length √(ħ/2mω) is 19.3 Å. The polaron is bound by 16.2 meV, and its mass is 0.41. With the band's anisotropy, the coupling adds to the polaron's mass, to first order, as α = 0.94 would in a round band. By direction and band, the masses run from about 0.089 to 1.3 or more, so one mass stands for them only roughly.", "Each band within 0.12 eV of an edge is calculated out to 0.4 Å⁻¹ from it, and interpolated smoothly between the calculated directions. The conductivity mass is from the carriers' mean squared speed in those bands, by Boltzmann's weights. Their kT is set to two fifths of the phonons' energy, so that a parabolic band's current would be carried at that energy.", "For the coupling and the range of masses, a band is taken as a parabola in each direction, which understates α and the polaron's mass where it flattens further out. Where it doesn't reach the phonons' energy, the parabola is fitted where it comes nearest to that, and is rough. In the coupling, a split-off band counts by its Boltzmann factor at 300 K, or is left out if it's over 0.04 eV away and flat in some direction. A polaron's mass is the conductivity mass times the factor that Feynman's whole solution gives for the ellipsoid that best fits its band.", "With so narrow a calculated gap, ε∞ and a light band's mass can be far off, and the polarons' values with them."]}, "run_times": {"this_property": ["r²SCAN+rVV10 finite-difference Γ-point phonons with their ground state (8 atoms, 5×5×5 k-mesh): 2.2 min on 16 vCPUs (AMD EPYC).", "r²SCAN DFPT permittivity and Born charges with their ground state (8 atoms, 5×5×5 k-mesh, 384-point k-mesh for the density and further k-points of its own for the field's response): 1.8 min on 16 vCPUs (AMD EPYC).", "r²SCAN+rVV10 single point with band energies (8 atoms, 45 k-points, bands at 105 k-points): 13 s on 16 vCPUs (AMD EPYC).", "Together these used 67 vCPU-minutes."]}}